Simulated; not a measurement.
{"formula": "Li2SO4·H2O", "space_group": "P2_1", "property": "relaxed structure and ground state", "method": {"name": "vdW-DF2", "program": "VASP 6.6.1", "in_general": "The crystal is relaxed with density functional theory in VASP, a plane-wave PAW code, using vdW-DF2, a nonlocal van der Waals functional, with spin. DFT starts from a learned potential's guess (PET-MAD or PET-OMat) where that lies near the starting structure, and from the starting structure too where the guess goes far. A few collinear magnetic orders are tried wherever a moment survives, and the relaxation keeps the starting symmetry unless such an order lowers it. All this is at 0 K, for perfectly ordered crystals, without zero-point energy, spin–orbit coupling or a Hubbard U. VASP gives the energies, forces and stresses, and our own optimiser moves the atoms and the cell, with the stress corrected for the finite cutoff."}, "values": {"volume_Å3_per_atom": 10.66, "density_g_per_cm3": 1.99, "formation_energy_eV_per_atom": -1.69, "band_gap_eV": 5.36, "least_direct_gap_eV": 5.36, "magnetic_order": "none"}, "structure": {"cell": {"a": 5.512, "b": 4.918, "c": 8.252, "beta": 107.57}, "sites": [["Li", "2a", 0.0558, 0, 0.3965], ["Li", "2a", 0.1927, 0.5089, 0.0058], ["H", "2a", 0.4641, 0.9041, 0.3115], ["H", "2a", 0.4975, 0.6443, 0.554], ["S", "2a", 0.2096, 0.0117, 0.7928], ["O", "2a", 0.0609, 0.1243, 0.6211], ["O", "2a", 0.1058, 0.1332, 0.9266], ["O", "2a", 0.1749, 0.7068, 0.7906], ["O", "2a", 0.4089, 0.9759, 0.4053], ["O", "2a", 0.4843, 0.0846, 0.8287]], "relaxed_in": "vdW-DF2", "starting_structure": "a measured one from the Crystallography Open Database", "before_relaxation": {"space_group": "P2_1", "cell": {"a": 5.454, "b": 4.857, "c": 8.173, "beta": 107.37}, "sites": [["Li", "2a", 0.0609, 0, 0.3943], ["Li", "2a", 0.1967, 0.5103, 0.0062], ["H", "2a", 0.4673, 0.9042, 0.3082], ["H", "2a", 0.4955, 0.643, 0.5634], ["S", "2a", 0.2076, 0.0134, 0.7922], ["O", "2a", 0.0662, 0.1273, 0.6217], ["O", "2a", 0.1003, 0.1364, 0.9217], ["O", "2a", 0.169, 0.7148, 0.7896], ["O", "2a", 0.4127, 0.9854, 0.397], ["O", "2a", 0.478, 0.0844, 0.8297]]}}, "measured": ["Measured at an unlisted temperature: a = 5.454 Å, b = 4.857 Å, c = 8.173 Å and β = 107.37° (Smith et al., The Journal of Chemical Physics, 1968; COD 1008190). The relaxed volume is 3.2% larger. In the measured cell, the relaxed fractional coordinates put every atom within 0.09 Å of its measured place."], "notes_on_the_results": {"notes": ["Relaxed Li₂SO₄·H₂O: space group P2_1, 20 atoms in the primitive cell, 10.66 Å³ per atom, 1.99 g/cm³", "Neighbours: Li1 has 4 O at 1.93 to 1.96 Å [LiO₄ tetrahedron, angles 105 to 118°]. Li2 has 4 O at 1.93 to 2.00 Å [LiO₄ tetrahedron, angles 103 to 120°]. H1 and H2 have 1 O at 0.98 Å, and face 1 O at 2.01 to 2.02 Å (O–H···O 150 to 154°). S has 4 O (1 at 1.50 and 3 at 1.51 Å). O1, O2 and O3 have 1 S at 1.51 Å and 2 Li at 1.94 to 2.00 Å. O4 has 2 H at 0.98 Å (109° apart) and 1 Li at 1.93 Å. O5 has 1 S at 1.50 Å and 1 Li at 1.93 Å. The shortest Li–Li distance is 3.16 Å.", "Formation energy: −1.690 eV per atom, from bcc Li (space group Im-3m), H₂ molecules, orthorhombic S₈ (space group Fddd) and O₂ molecules.", "Magnetism: no moments survive from a start with parallel spins.", "Band gap (vdW-DF2): 5.36 eV, direct, at Γ."]}, "run_times": {"this_calculation": ["VASP, vdW-DF2 single point, 2 runs (20 atoms): 50 s (90 k-points) and 61 s (24 k-points, spin-polarised, light settings) on 32 vCPUs (Intel Xeon).", "The learned potential PET-OMat, finite-difference Hessian to precondition DFT's relaxation (20 atoms): 10 s on 4 vCPUs (AMD EPYC).", "VASP, vdW-DF2 relaxation (20 atoms, 24 k-points, 5 steps): 2.2 min on 32 vCPUs (Intel Xeon).", "VASP, vdW-DF2 single point with band energies (20 atoms, 48 k-points, bands at 127 k-points): 88 s on 32 vCPUs (AMD EPYC).", "Together these used 3.0 vCPU-hours."]}}